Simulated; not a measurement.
{"formula": "ScPd9Ag2", "space_group": "P4/mmm", "property": "Bader charges", "method": {"name": "r²SCAN, with Bader's analysis of the density", "program": "our DFT code", "known_error": "In our tests on over 100 crystals, our DFT code's and VASP's mean charges of an element differed by 0.01 e in the median, and by about 0.3 e at most, in perchlorates, where our DFT code's match a calculation with all the electrons."}, "notes": ["Sites are numbered by element in the order of the structure's list, and are given only where an element's atoms differ by 0.05 e or more.", "A Bader charge is not an oxidation state: in a salt it's usually smaller, and in an alloy it also counts how the atoms share the space.", "Our own script averages the atoms' charges, and gives any maximum of the density on a bond between two like atoms of a non-metal or metalloid to those atoms.", "Electrons between the atoms, as in an electride, count as an atom's unless the density has a maximum there."], "values": {"mean_charges_e": {"Sc": 1.67, "Pd": -0.22, "Ag": 0.16}, "charges_of_unlike_sites_e": {"Pd1": -0.48, "Pd2": -0.06, "Pd3": -0.08, "Pd4": -0.31}, "mean_basin_volumes_Å3": {"Sc": 9.7, "Pd": 16.3, "Ag": 15.0}}, "structure": {"cell": {"a": 3.962, "c": 11.872}, "sites": [["Sc", "1a", 0, 0, 0], ["Pd", "1c", 0.5, 0.5, 0], ["Pd", "2e", 0, 0.5, 0.5], ["Pd", "2h", 0.5, 0.5, 0.3323], ["Pd", "4i", 0, 0.5, 0.1655], ["Ag", "2g", 0, 0, 0.3345]], "relaxed_in": "r²SCAN", "starting_structure": "a calculated one from the Alexandria database"}, "ground_state": {"method": "r²SCAN", "program": "our DFT code", "energy_above_hull_meV_per_atom": 21, "magnetic_order": "none"}, "run_times": {"this_property": ["Our DFT code, r²SCAN single point with Bader charges (12 atoms, 486 k-points): 49 s on 4 vCPUs (Intel Xeon)."]}}